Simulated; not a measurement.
{"material": "YB₁₂ on GaN(10-10)", "family": "contacts to nitride semiconductors", "design": {"semiconductor": "GaN", "face": "(10-10)", "contact": "YB12"}, "name": "YB₁₂ on GaN(10-10)", "semiconductor": "GaN", "semiconductor_face": "(10-10)", "contact": "YB12", "contact_structure": "relaxed from COD 2310102", "contact_space_group": "Fm-3m", "spin": "none, so any magnetic order is left out", "terminating_element": null, "segregated_element": null, "method": "Periodic cells of alternating semiconductor and contact, each with two interfaces and its own orientation of the contact, which takes the strain. The learned potential PET-MAD chose each cell's endings and arrangement. Our DFT code then relaxed all but the semiconductor's middle in r²SCAN (PAW, 480 eV). A barrier joins r²SCAN's Fermi level to the bulk's HSE06 band edges through the electrostatic potential in that middle, with spin–orbit coupling in the valence edge. It and the interface energy are means of the cell's two interfaces. The interface energy is against the bulk semiconductor and the strained contact, whose strain energy is the learned potential's, at the chemical potentials given, which are in the middle of any range that is left free, and against the pure element for any added atoms. That with no reservoir has each cell at the potentials that favour it least, of those that the two crystals allow. A relaxation has settled once its forces are under 0.12 eV/Å and the next step promises under 0.03 eV, or once they are under 0.35 eV/Å and two steps have gained under 0.03 eV.", "check_against_measurements": {"summary": "This method failed its comparison with measurements on such contacts. Against published electron barriers of 13 contacts on GaN and AlN, it was 1.16 eV off (root mean square), though studies of n-type and p-type layers differ by more than that among themselves. Within one study, the difference between two contacts was 1.00 eV off, which is worse than the 0.42 eV of predicting none. AlGaN₂, BN, most compounds and interface energies are unchecked. That comparison came before the search was made to favour stoichiometric faces, and a rerun of most of its cases was still worse than predicting none. The calculated gaps of GaN and AlN are 3.15 and 5.61 eV, against a measured 3.43 (Liu et al., MRS Proceedings) and 6.02 (Physical Review B 82, 075208, 2010). So these values are this method's, and aren't known to be a real contact's.", "properties": {}}, "notes": ["with one cell, the barrier is that of the arrangement found, and another search could give a different one", "every interface is clean and at 0 K; the search lets the outer 3 to 4 Å of each crystal mix, which for a reactive metal can take up most or all of the contact, as that may be only 11 Å thick", "the search is short and can miss the lowest arrangement, and the barriers have no image lowering or band bending", "the k-mesh is shifted to leave out the zone's centre, so states at a band's very edge aren't sampled; a negative barrier means that the Fermi level lies in the band, and its size is rough", "VASP supplied the band edges' small steps from the k-mesh to the true extrema, and the spin–orbit shift", "in choosing the cells, any more or less N than a stoichiometric face has was priced at whichever end of the semiconductor's range of chemical potentials favours it least"], "caution": "Some of these results are doubtful; see the notes after them.", "electron_barrier_eV": 0.51, "hole_barrier_eV": 2.64, "hse06_band_gap_eV": 3.15, "interface_energy_J_per_m2": 2.02, "interface_energy_with_no_reservoir_J_per_m2": 2.27, "values_are": "means over the cells", "cells_without_a_result": 0, "barrier_standard_error_eV": 0.27, "barrier_standard_error_is": "from the 0.27 eV by which such a contact's cells usually scatter", "chemical_potentials_against_the_elements_eV": {"Ga": -0.65, "N": -0.65, "Y": -1.74, "B": -0.14}, "cells": [{"contact_face": "(111)", "contact_strains_percent": [4.3, -1.9], "area_angstrom2": 49.7, "formula": "B85Ga51N51Y8", "electron_barrier_eV": 0.51, "hole_barrier_eV": 2.64, "interface_energy_J_per_m2": 2.02, "rough_electron_barriers_at_the_semiconductors_upper_and_lower_faces_from_the_field_in_its_middle_eV": [0.75, 0.27], "k_mesh": [6, 4, 1], "largest_force_eV_per_angstrom": 0.083, "relaxation_settled": true, "thickest_mixed_layer_angstrom": 0.0, "contact_atoms": 93, "contact_atoms_over_3.6_angstrom_from_the_semiconductors": 64, "structure_from_the_learned_potential": {"lattice_angstrom": [[0.0, 5.194, 0.0], [-9.565, 0.0, 0.0], [2.047, -2.379, 39.486]], "species": ["B", "B", "B", "B", "B", "B", "B", "B", "B", "B", "B", "B", "B", "B", "B", "B", "B", "B", "Y", "Y", "B", "B", "B", "B", "B", "B", "B", "N", "N", "N", "Ga", "Ga", "Ga", "Ga", "N", "Ga", "Ga", "N", "N", "N", "N", "Ga", "N", "Ga", "Ga", "Ga", "N", "Ga", "N", "Ga", "N", "N", "N", "N", "Ga", "Ga", "Ga", "Ga", "N", "Ga", "N", "Ga", "N", "Ga", "N", "Ga", "N", "Ga", "N", "Ga", "N", "Ga", "N", "Ga", "N", "Ga", "N", "Ga", "N", "Ga", "N", "Ga", "N", "Ga", "N", "Ga", "N", "Ga", "N", "Ga", "N", "Ga", "N", "Ga", "N", "Ga", "N", "Ga", "N", "Ga", "N", "Ga", "N", "Ga", "N", "N", "Ga", "Ga", "N", "Ga", "N", "Ga", "N", "Ga", "Ga", "N", "N", "N", "Ga", "N", "N", "Ga", "Ga", "Ga", "Ga", "Ga", "N", "N", "N", "B", "B", "B", "B", "B", "B", "Y", "Y", "B", "B", "B", "B", "B", "B", "B", "B", "B", "B", "B", "B", "B", "B", "B", "B", "B", "B", "B", "B", "B", "B", "B", "B", "Y", "Y", "B", "B", "B", "B", "B", "B", "B", "B", "B", "B", "B", "B", "B", "B", "B", "B", "B", "B", "B", "B", "B", "B", "B", "B", "Y", "Y", "B", "B", "B", "B", "B", "B"], "cartesian_positions_angstrom": [[-3.456, 3.034, -16.328], [-1.914, 2.201, -16.311], [-6.688, 4.79, -16.3], [-8.249, 0.442, -16.254], [-5.087, 0.514, -16.28], [-5.103, 2.237, -16.272], [-6.745, 3.026, -16.262], [-0.339, 3.162, -16.211], [-0.324, 4.875, -16.16], [-1.958, 0.45, -16.149], [-8.306, 2.215, -16.176], [-3.497, 4.791, -16.142], [-4.39, 3.112, -14.848], [-6.091, 3.8, -14.843], [-1.356, 1.356, -14.744], [-4.636, 4.881, -14.76], [-9.175, 0.625, -14.719], [-9.412, 2.376, -14.72], [-6.646, 1.35, -14.301], [-1.926, 4.054, -14.085], [-3.906, 2.233, -13.444], [-7.089, 3.722, -13.37], [-8.933, 3.294, -13.348], [-4.324, 0.566, -13.314], [-8.536, 4.967, -13.272], [-2.406, 1.288, -13.219], [-6.56, 4.903, -12.289], [-1.666, 0.643, -12.091], [-5.118, 5.25, -12.045], [-7.79, 0.473, -11.954], [-4.753, 3.218, -11.935], [-0.901, 2.423, -11.869], [-7.849, 2.441, -11.761], [-1.652, 5.17, -10.277], [-1.544, 3.213, -10.196], [-4.811, 5.242, -10.058], [-8.01, 5.121, -10.024], [-4.791, 3.258, -10.027], [-7.946, 3.18, -10.011], [-0.063, 0.609, -9.256], [-3.184, 0.635, -9.25], [-3.147, 2.583, -9.241], [-6.413, 0.632, -9.172], [-0.016, 2.562, -9.131], [-6.347, 2.577, -9.103], [-3.184, 5.182, -7.376], [-3.169, 3.225, -7.399], [-0.026, 5.18, -7.359], [-0.003, 3.227, -7.34], [-6.38, 5.183, -7.309], [-6.37, 3.234, -7.307], [-7.993, 0.633, -6.45], [-4.77, 0.636, -6.452], [-1.605, 0.636, -6.454], [-4.755, 2.594, -6.427], [-1.603, 2.591, -6.424], [-7.974, 2.588, -6.41], [-4.778, 0.0, -4.592], [-4.777, 3.238, -4.606], [-1.596, 0.0, -4.593], [-1.596, 3.238, -4.606], [-7.975, -0.001, -4.588], [-7.973, 3.239, -4.596], [-6.377, 2.599, -3.682], [-6.377, 0.642, -3.682], [-3.188, 2.599, -3.682], [-3.188, 0.642, -3.682], [0.0, 2.599, -3.682], [0.0, 0.642, -3.682], [-3.188, 0.002, -1.841], [-3.188, 3.239, -1.841], [0.0, 0.002, -1.841], [0.0, 3.239, -1.841], [-6.377, 0.002, -1.841], [-6.377, 3.239, -1.841], [-4.783, 2.599, -0.92], [-4.783, 0.642, -0.92], [-1.594, 2.599, -0.92], [-1.594, 0.642, -0.92], [-7.971, 2.599, -0.92], [-7.971, 0.642, -0.92], [-1.594, 0.002, 0.92], [-1.594, 3.239, 0.92], [-7.971, 0.002, 0.92], [-7.971, 3.239, 0.92], [-4.783, 0.002, 0.92], [-4.783, 3.239, 0.92], [-3.188, 2.599, 1.841], [-3.188, 0.642, 1.841], [0.0, 2.599, 1.841], [0.0, 0.642, 1.841], [-6.377, 2.599, 1.841], [-6.377, 0.642, 1.841], [0.0, 0.002, 3.682], [0.0, 3.239, 3.682], [-6.377, 0.002, 3.682], [-6.377, 3.239, 3.682], [-3.188, 0.002, 3.682], [-3.188, 3.239, 3.682], [-1.584, 2.594, 4.573], [-1.589, 0.64, 4.616], [-7.975, 2.6, 4.6], [-7.973, 0.637, 4.643], [-4.787, 2.594, 4.559], [-4.788, 0.644, 4.603], [-4.799, 3.246, 6.386], [-4.8, 5.196, 6.429], [-1.574, 5.19, 6.447], [-1.558, 3.238, 6.41], [-7.981, 5.194, 6.49], [-7.985, 3.235, 6.46], [-3.181, 2.597, 7.21], [-3.197, 0.655, 7.327], [-6.37, 2.603, 7.306], [-0.006, 2.582, 7.378], [-6.369, 0.649, 7.432], [-0.01, 0.62, 7.476], [-3.18, 3.281, 8.994], [-3.196, 5.214, 9.143], [-6.338, 3.27, 9.145], [-0.011, 3.195, 9.245], [-6.365, 5.233, 9.29], [-0.032, 5.158, 9.334], [-4.703, 2.656, 9.916], [-1.69, 2.652, 10.066], [-7.906, 2.608, 10.128], [-1.7, 0.62, 10.213], [-4.711, 0.684, 10.262], [-7.962, 0.608, 10.302], [-2.352, 0.866, 11.633], [-4.3, 1.466, 11.664], [-7.661, 5.164, 11.732], [-2.848, 2.504, 11.863], [-7.538, 3.453, 11.952], [-8.964, 4.116, 12.267], [-4.912, 4.206, 12.502], [-9.525, 1.584, 12.612], [-2.095, 5.181, 13.081], [-5.361, 1.536, 13.118], [-7.028, 0.784, 13.14], [-6.875, 2.539, 13.19], [-2.382, 3.439, 13.21], [-0.702, 4.115, 13.254], [-3.225, 5.032, 14.495], [-4.775, 0.666, 14.556], [-1.603, 2.499, 14.6], [-7.984, 2.44, 14.626], [-1.617, 0.777, 14.61], [-6.411, 5.068, 14.617], [-9.538, 3.271, 14.644], [-6.397, 3.363, 14.662], [-8.028, 0.679, 14.662], [-4.811, 2.432, 14.662], [-0.028, 5.045, 14.719], [-3.268, 3.278, 14.706], [-1.017, 3.392, 16.084], [-5.776, 0.768, 16.05], [-2.668, 4.222, 16.075], [-7.43, 1.566, 16.094], [-1.135, 5.158, 16.122], [-5.888, 2.52, 16.117], [-7.946, 4.187, 16.793], [-3.181, 1.601, 16.77], [-0.456, 2.547, 17.453], [-5.256, 5.118, 17.437], [-8.481, 1.584, 17.506], [-3.704, 4.217, 17.491], [-0.593, 0.793, 17.518], [-5.351, 3.359, 17.505], [-1.555, 2.409, 18.844], [-6.333, 5.009, 18.867], [-7.881, 0.65, 18.9], [-3.105, 3.247, 18.87], [-9.512, 3.34, 18.953], [-4.723, 0.727, 18.917], [-9.509, 5.06, 18.949], [-4.726, 2.442, 18.926], [-1.573, 0.652, 19.004], [-6.35, 3.243, 18.993], [-7.902, 2.412, 19.032], [-3.115, 5.007, 19.018], [-8.867, 0.788, 20.382], [-4.107, 3.356, 20.353], [-0.972, 1.613, 20.382], [-5.764, 4.181, 20.389], [-8.994, 2.546, 20.451], [-4.218, 5.115, 20.409], [-6.28, 1.591, 21.102], [-1.499, 4.184, 21.092], [-8.32, 5.154, 21.781], [-3.573, 2.515, 21.735], [-6.803, 4.167, 21.812], [-2.018, 1.608, 21.79], [-8.477, 3.399, 21.853], [-3.666, 0.756, 21.777]]}, "structure_relaxed_in_r2scan": {"lattice_angstrom": [[0.0, 5.194, 0.0], [-9.565, 0.0, 0.0], [1.963, -2.383, 39.53]], "species": ["B", "B", "B", "B", "B", "B", "B", "B", "B", "B", "B", "B", "B", "B", "B", "B", "B", "B", "Y", "Y", "B", "B", "B", "B", "B", "B", "B", "N", "N", "N", "Ga", "Ga", "Ga", "Ga", "N", "Ga", "Ga", "N", "N", "N", "N", "Ga", "N", "Ga", "Ga", "Ga", "N", "Ga", "N", "Ga", "N", "N", "N", "N", "Ga", "Ga", "Ga", "Ga", "N", "Ga", "N", "Ga", "N", "Ga", "N", "Ga", "N", "Ga", "N", "Ga", "N", "Ga", "N", "Ga", "N", "Ga", "N", "Ga", "N", "Ga", "N", "Ga", "N", "Ga", "N", "Ga", "N", "Ga", "N", "Ga", "N", "Ga", "N", "Ga", "N", "Ga", "N", "Ga", "N", "Ga", "N", "Ga", "N", "Ga", "N", "N", "Ga", "Ga", "N", "Ga", "N", "Ga", "N", "Ga", "Ga", "N", "N", "N", "Ga", "N", "N", "Ga", "Ga", "Ga", "Ga", "Ga", "N", "N", "N", "B", "B", "B", "B", "B", "B", "Y", "Y", "B", "B", "B", "B", "B", "B", "B", "B", "B", "B", "B", "B", "B", "B", "B", "B", "B", "B", "B", "B", "B", "B", "B", "B", "Y", "Y", "B", "B", "B", "B", "B", "B", "B", "B", "B", "B", "B", "B", "B", "B", "B", "B", "B", "B", "B", "B", "B", "B", "B", "B", "Y", "Y", "B", "B", "B", "B", "B", "B"], "cartesian_positions_angstrom": [[-3.406, 3.112, -16.263], [-1.863, 2.294, -16.229], [-6.653, 4.886, -16.248], [-8.218, 0.531, -16.222], [-5.061, 0.571, -16.28], [-5.055, 2.291, -16.275], [-6.689, 3.118, -16.328], [-0.281, 3.216, -16.235], [-0.289, 4.918, -16.17], [-1.909, 0.524, -16.227], [-8.255, 2.301, -16.227], [-3.46, 4.878, -16.193], [-4.395, 3.124, -14.822], [-6.059, 3.851, -14.856], [-1.331, 1.357, -14.758], [-4.576, 4.906, -14.765], [-9.184, 0.637, -14.692], [-9.374, 2.404, -14.761], [-6.624, 1.414, -14.305], [-1.928, 4.097, -14.109], [-3.924, 2.241, -13.437], [-7.104, 3.798, -13.426], [-8.942, 3.337, -13.386], [-4.32, 0.587, -13.329], [-8.539, 5.003, -13.274], [-2.365, 1.317, -13.25], [-6.562, 4.927, -12.322], [-1.668, 0.622, -12.085], [-5.124, 5.239, -12.05], [-7.784, 0.498, -11.945], [-4.746, 3.203, -11.918], [-0.974, 2.452, -11.933], [-7.898, 2.492, -11.778], [-1.65, 5.19, -10.292], [-1.537, 3.232, -10.185], [-4.815, 5.263, -10.074], [-8.011, 5.155, -10.04], [-4.789, 3.286, -10.0], [-7.944, 3.213, -10.0], [-0.06, 0.622, -9.238], [-3.189, 0.652, -9.238], [-3.14, 2.6, -9.25], [-6.412, 0.653, -9.161], [-0.017, 2.58, -9.153], [-6.351, 2.598, -9.108], [-3.186, 5.193, -7.389], [-3.168, 3.236, -7.387], [-0.026, 5.189, -7.373], [-0.003, 3.235, -7.336], [-6.38, 5.194, -7.321], [-6.371, 3.245, -7.295], [-7.993, 0.64, -6.442], [-4.771, 0.643, -6.442], [-1.605, 0.641, -6.448], [-4.755, 2.6, -6.435], [-1.602, 2.596, -6.432], [-7.976, 2.595, -6.416], [-4.778, 0.001, -4.598], [-4.776, 3.239, -4.599], [-1.596, 0.001, -4.601], [-1.595, 3.239, -4.6], [-7.976, 0.0, -4.596], [-7.973, 3.24, -4.589], [-6.377, 2.599, -3.682], [-6.377, 0.642, -3.682], [-3.188, 2.599, -3.682], [-3.188, 0.642, -3.682], [0.0, 2.599, -3.682], [0.0, 0.642, -3.682], [-3.188, 0.002, -1.841], [-3.188, 3.239, -1.841], [0.0, 0.002, -1.841], [0.0, 3.239, -1.841], [-6.377, 0.002, -1.841], [-6.377, 3.239, -1.841], [-4.783, 2.599, -0.92], [-4.783, 0.642, -0.92], [-1.594, 2.599, -0.92], [-1.594, 0.642, -0.92], [-7.971, 2.599, -0.92], [-7.971, 0.642, -0.92], [-1.594, 0.002, 0.92], [-1.594, 3.239, 0.92], [-7.971, 0.002, 0.92], [-7.971, 3.239, 0.92], [-4.783, 0.002, 0.92], [-4.783, 3.239, 0.92], [-3.188, 2.599, 1.841], [-3.188, 0.642, 1.841], [0.0, 2.599, 1.841], [0.0, 0.642, 1.841], [-6.377, 2.599, 1.841], [-6.377, 0.642, 1.841], [0.0, 0.002, 3.682], [0.0, 3.239, 3.682], [-6.377, 0.002, 3.682], [-6.377, 3.239, 3.682], [-3.188, 0.002, 3.682], [-3.188, 3.239, 3.682], [-1.584, 2.592, 4.582], [-1.589, 0.637, 4.609], [-7.975, 2.597, 4.61], [-7.973, 0.634, 4.638], [-4.788, 2.593, 4.566], [-4.787, 0.642, 4.594], [-4.799, 3.244, 6.371], [-4.797, 5.191, 6.438], [-1.573, 5.187, 6.462], [-1.558, 3.236, 6.398], [-7.98, 5.191, 6.508], [-7.981, 3.233, 6.448], [-3.184, 2.596, 7.22], [-3.194, 0.652, 7.33], [-6.365, 2.599, 7.317], [-0.005, 2.585, 7.388], [-6.364, 0.643, 7.427], [-0.011, 0.623, 7.475], [-3.19, 3.282, 8.977], [-3.19, 5.209, 9.17], [-6.328, 3.26, 9.128], [0.002, 3.208, 9.22], [-6.36, 5.219, 9.315], [-0.025, 5.163, 9.367], [-4.705, 2.656, 9.952], [-1.682, 2.693, 10.081], [-7.894, 2.616, 10.15], [-1.701, 0.616, 10.247], [-4.709, 0.652, 10.288], [-7.95, 0.612, 10.294], [-2.37, 0.824, 11.676], [-4.274, 1.476, 11.686], [-7.678, 5.196, 11.762], [-2.752, 2.502, 11.867], [-7.561, 3.452, 11.972], [-8.956, 4.196, 12.332], [-4.847, 4.233, 12.541], [-9.556, 1.646, 12.619], [-2.169, 5.158, 13.119], [-5.347, 1.563, 13.143], [-6.984, 0.792, 13.131], [-6.898, 2.555, 13.225], [-2.329, 3.388, 13.236], [-0.711, 4.172, 13.288], [-3.241, 5.088, 14.574], [-4.798, 0.719, 14.631], [-1.61, 2.508, 14.643], [-8.004, 2.5, 14.683], [-1.609, 0.788, 14.637], [-6.41, 5.093, 14.633], [-9.568, 3.337, 14.731], [-6.413, 3.393, 14.689], [-8.016, 0.752, 14.641], [-4.823, 2.493, 14.63], [-0.019, 5.122, 14.687], [-3.276, 3.322, 14.697], [-1.087, 3.353, 16.151], [-5.835, 0.751, 16.107], [-2.682, 4.242, 16.105], [-7.442, 1.609, 16.127], [-1.093, 5.129, 16.129], [-5.854, 2.517, 16.118], [-7.982, 4.228, 16.799], [-3.193, 1.638, 16.799], [-0.527, 2.526, 17.525], [-5.319, 5.106, 17.505], [-8.486, 1.62, 17.526], [-3.711, 4.249, 17.521], [-0.532, 0.759, 17.514], [-5.297, 3.341, 17.505], [-1.581, 2.529, 18.978], [-6.353, 5.129, 18.983], [-7.915, 0.757, 18.995], [-3.136, 3.352, 18.979], [-9.529, 3.394, 18.982], [-4.744, 0.784, 18.948], [-9.527, 5.095, 18.976], [-4.744, 2.484, 18.956], [-1.578, 0.757, 18.974], [-6.359, 3.352, 18.956], [-7.923, 2.529, 18.974], [-3.134, 5.123, 18.976], [-8.972, 0.766, 20.447], [-4.205, 3.337, 20.425], [-1.01, 1.64, 20.433], [-5.799, 4.22, 20.43], [-8.979, 2.535, 20.446], [-4.199, 5.11, 20.41], [-6.314, 1.632, 21.148], [-1.513, 4.23, 21.131], [-8.416, 5.147, 21.842], [-3.65, 2.509, 21.81], [-6.844, 4.211, 21.846], [-2.049, 1.617, 21.833], [-8.462, 3.377, 21.85], [-3.656, 0.741, 21.78]]}}], "notes_on_the_results": {"notes": ["at electron barriers under 0.29 eV the Fermi level is inside r²SCAN's own conduction band, whose electrons may hold the barrier up", "the search could add or remove atoms at the chemical potentials given, as if from a reservoir, and the interface energy includes what that gained; had the two crystals been their only source, with pure elements left over, the same cells would give 2.27 J/m², or less if those elements reacted in turn"]}, "run_times": ["structure search with the learned potential PET-MAD (195 atoms): 1,070 s on 16 vCPUs (AMD EPYC).", "r²SCAN relaxation in our DFT code (195 atoms): 479 s on 16 vCPUs (AMD EPYC).", "r²SCAN single point in our DFT code (195 atoms): 1,098 s on 16 vCPUs (AMD EPYC)."]}